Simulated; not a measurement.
{"property": "capture of carriers at a defect's level", "host": "α-Al₂O₃", "formula": "Al2O3", "space_group": "R-3c", "defect": "C on a site of Al next to an interstitial H", "symbol": "C_Al–H_i", "level": "(+2/+1)", "method": "Every value is calculated by DFT, and not measured, in our plane-wave PAW DFT code. Each is under its method's name: the screened hybrid HSE06; DD-r²SCAN, which is r²SCAN with a share of 1/ε∞ = 0.322 of unscreened exact exchange; the middle-range hybrid HISS; or plain r²SCAN, whose gap is too narrow. The cell has 190 sites, on r²SCAN's lattice, with one mean-value k-point and smooth cutoffs centred on 510 eV (HSE06 and HISS) and 540 eV (DD-r²SCAN and r²SCAN). Each charge's start came from a search of many sites, shapes and spins in r²SCAN and HSE06, on an earlier build. HSE06 relaxed those starts. To find two states that a downhill path joins, one charge's structure is then given the other charge and relaxed. Each method relaxed both states at those spins, and followed each along the line through the minima, with closed shells kept unpolarised. Lower electronic states were searched for at both minima's structures, and not at the other points. The points take a looser SCF tolerance than the default, which moved a test's energy by under 0.2 meV. Where the carrier leaves its orbital on the defect, the difference of the two curves is extended as a straight line. Levels have Kumagai and Oba's correction (Phys. Rev. B 89, 195205), and count from that method's own band edges. The ions beyond the cell are added, as a second vibration that a point charge displaces, to the relaxation energies, Huang–Rhys factors, light, barriers and cross-sections. Cross-sections follow Alkauskas, Yan and Van de Walle (Phys. Rev. B 90, 075202), on each method's anharmonic curves. All take HSE06's electron–phonon coupling with the bands within 26 meV of the edge, uncorrected for the cell's charge, and a point charge's Sommerfeld factor at HSE06's harmonic mean mass. That analysis is by our own code. There is no spin–orbit coupling, dispersion term, vibrational entropy or narrowing of the gap by vibrations.", "lab_check": {"result": "This kind missed most of the marks that were set before it was compared with measurements. Only its levels passed. The figures are HSE06's, mostly for Si, Ge and GaN, and no gate oxide or silicon nitride was checked.", "levels": "Passed in HSE06 and DD-r²SCAN, and missed in the other two. 55 of 57 were found, and missed by 0.13 eV on average (10% of the gap), and by up to 0.67. DD-r²SCAN's missed by 0.13, HISS's by 0.18 and r²SCAN's by 0.28. Differences within a host missed by 0.14 eV, which is 90% of their mean size, though those over 0.2 eV had the right sign in 93% of pairs. The only three in oxides (Ga₂O₃ and ZnO) were all about 0.4 eV too shallow (34 to 71% of their depth). HSE06's gaps of GaN and AlN are 8% too narrow, and the other hybrids' 5 to 16% too wide. Oxides' gaps may be further off.", "relaxation_energies": "Missed. 20 were too large by 0.17 eV on average (53% of the measured mean), as an offset and not a factor, and the other hybrids' were larger still. In GaN about 0.07 eV of that comes from how the measured ones are defined. Changes within a host were good to 28%, and those over 0.1 eV had the right sign in 96% of pairs. Ten phonon energies were 37% too low, largely as they leave out the ions beyond the cell.", "light": "Missed. All 16 energies were too low, by 0.45 eV on average (17%; DD-r²SCAN's missed by 12% and HISS's by 11%) and by up to 1.3 in ZnO, though changes over 0.2 eV within a host all had the right sign. Ten widths in GaN were within 11% on average, but their order was unreliable.", "cross_sections": "Missed badly. 30 of 44 got a value. The 16 that release under three times their relaxation energy were off by a median factor of 10, and by up to 10⁵. The other 14 were off by a median factor of about 6,000, and by up to 10¹⁰ or more, nearly all too low, as were all 7 at attractive centres.", "barriers": "Missed. The cross-sections' own had a value for only 11, which missed by 0.02 eV on average, or as much as their size. Of the 16 classical barriers on the curves, 8 were under 0.1 eV, and the rest were 0.12 to 2.3 eV. So a high barrier or a small cross-section here doesn't show that the real capture is slow."}, "known_error": "A random sample, of 69 levels of 25 defects, was repeated in HSE06 in a cell about twice as large, at one k-point. In gaps over 2 eV the levels moved by 0.3% of the gap on average, the relaxation energies by 1.5% of their mean and the barriers by 5% of theirs. In narrower gaps those were 1.3%, 7% and 27%, the last mostly in a few cases. Cross-sections typically moved under twofold, but at worst by over 10⁵ (in Ge). By the later, fuller set of those repeats, about one in nine distances between the minima, and one in seven Huang–Rhys factors, moved by 10% or more. Searching 26 crossings in all coordinates changed their barriers by about 20% of their mean, and lowered 5 by over 0.1 eV. In a small cell, VASP's HSE06 repeated 172 sums of the two relaxation energies to 0.3% of their mean in the wider gaps, and to 0.5% in the narrower. In one more it ended in another electronic state, and was 55% higher. A barrier that rests on an extended curve is rough. Searching 61 defects again, with three times the random moves, found a lower state at 7 of their 183 stable charges (4%).", "definitions": "Q is the mass-weighted distance along the straight line from the higher charge's minimum (x = 0) to the lower's (x = 1). A charge's relaxation energy is its energy at the other's structure above its own minimum. Its phonon energy is from the cell's curvature along Q about that minimum, and its Huang–Rhys factor counts the phonons in its relaxation. A barrier on the curves is the least classical energy at which the two states meet, with the carrier at its band's edge. Tunnelling or a crossing off the line can make a real activation energy far lower, and a repulsive centre's field adds to it. Marcus's is (released − λ)²/4λ, for the mean relaxation energy λ, where the two are within twofold. A capture is inverted if it releases more than the final charge's relaxation energy. Light's energies are vertical ones, between the level and that band's edge. They're given where they lie in the gap and both charges keep the carrier on the defect, and don't show that it glows. A width is at half height, for a Gaussian. It takes one vibration along the line for all those in the cell, and so is narrower than they would give wherever soft and stiff ones both take part. A cross-section is for direct capture by many phonons alone, into one final structure, and is the coefficient over √(3kT/m), with the density-of-states mass. It leaves out capture through excited or hydrogen-like states, other vibrations, Auger capture and light, so a real one can be far larger. The carrier is taken to be in its band, though many oxides trap holes by themselves. A host's atom between the sites, with an empty site beside it, has sometimes just swung aside by about 1 Å, with its bonds whole. A small v is a vacancy.", "notes_with_values_in_HSE06_unless_they_name_another_method": ["Some of these results are doubtful; see the notes after them."], "band_gap_eV": {"HSE06": 8.11, "DD-r²SCAN": 10.15, "HISS": 9.45, "r²SCAN": 7.15}, "level_above_valence_band_eV": {"HSE06": 4.72, "DD-r²SCAN": 5.64, "HISS": 5.28, "r²SCAN": 3.8}, "distance_between_the_minima_u½Å": {"HSE06": 1.47, "DD-r²SCAN": 1.48, "HISS": 1.46, "r²SCAN": 1.46}, "longest_move_of_an_atom_Å": {"HSE06": 0.26, "DD-r²SCAN": 0.25, "HISS": 0.25, "r²SCAN": 0.26}, "part_of_each_relaxation_energy_from_ions_beyond_the_cell_eV": 0.39, "states": [{"charge": 2, "net_spin_μB": 0, "structure_in_HSE06": "One Al lies between the sites, with 6 O at 1.83 to 1.99 Å. One C lies between the sites, with 3 O at 1.28 Å. One Al lies between the sites, with 6 O at 1.90 to 1.94 Å. One H lies between the sites, with 1 O at 1.00 Å. A 6-fold site of Al is empty, 1.67 Å from the Al, 1.36 Å from the C and 4.61 Å from the Al. A 6-fold site of Al is empty, 5.14 Å from the C and 1.89 Å from the Al. A 6-fold site of Al is empty, 4.32 Å from the Al, 1.29 Å from the C and 1.96 Å from the Al.", "relaxation_energy_eV": {"HSE06": 2.34, "DD-r²SCAN": 2.5, "HISS": 2.47, "r²SCAN": 2.24}, "phonon_energy_meV": {"HSE06": 88, "DD-r²SCAN": 90, "HISS": 90, "r²SCAN": 87}, "Huang_Rhys_factor": {"HSE06": 26.0, "DD-r²SCAN": 27.0, "HISS": 27.0, "r²SCAN": 25.0}}, {"charge": 1, "net_spin_μB": 1, "structure_in_HSE06": "One Al lies between the sites, with 6 O at 1.82 to 2.02 Å. One C lies between the sites, with 3 O at 1.37 Å. One Al lies between the sites, with 6 O at 1.91 to 1.95 Å. One H lies between the sites, with 1 O at 1.00 Å. A 6-fold site of Al is empty, 1.63 Å from the Al, 1.61 Å from the C and 4.57 Å from the Al. A 6-fold site of Al is empty, 4.89 Å from the C and 1.93 Å from the Al. A 6-fold site of Al is empty, 4.28 Å from the Al, 1.04 Å from the C and 1.92 Å from the Al.", "relaxation_energy_eV": {"HSE06": 1.89, "DD-r²SCAN": 2.04, "HISS": 2.0, "r²SCAN": 1.88}, "phonon_energy_meV": {"HSE06": 90, "DD-r²SCAN": 92, "HISS": 92, "r²SCAN": 89}, "Huang_Rhys_factor": {"HSE06": 20.0, "DD-r²SCAN": 22.0, "HISS": 21.0, "r²SCAN": 20.0}}], "electron_capture": {"reaction": "C_Al–H_i(+2) + e⁻ → C_Al–H_i(+1)", "centre": "attractive", "energy_released_eV": {"HSE06": 3.4, "DD-r²SCAN": 4.51, "HISS": 4.16, "r²SCAN": 3.35}, "barrier_on_the_curves_eV": {"HSE06": "not found, as the level stops moving", "DD-r²SCAN": "not found, as the level stops moving", "HISS": "not found, as the level stops moving", "r²SCAN": "not found, as the level stops moving"}, "Marcus's_barrier_eV": {"HSE06": 0.19, "DD-r²SCAN": 0.55, "HISS": 0.42, "r²SCAN": 0.2}, "emitted_light_eV": {"HSE06": 1.5, "DD-r²SCAN": 2.47, "HISS": 2.17, "r²SCAN": 1.46}, "its_width_at_0_K_eV": {"HSE06": 0.71, "DD-r²SCAN": 0.75, "HISS": 0.75, "r²SCAN": 0.71}, "absorbed_light_that_frees_the_carrier_eV": {"HSE06": 5.73, "DD-r²SCAN": 7.01, "HISS": 6.63, "r²SCAN": 5.59}, "no_cross_section": "The curves give none."}, "hole_capture": {"reaction": "C_Al–H_i(+1) + h⁺ → C_Al–H_i(+2)", "centre": "repulsive", "energy_released_eV": {"HSE06": 4.72, "DD-r²SCAN": 5.64, "HISS": 5.28, "r²SCAN": 3.8}, "Marcus's_barrier_eV": {"HSE06": 0.8, "DD-r²SCAN": 1.25, "HISS": 1.04, "r²SCAN": 0.37}, "emitted_light_eV": {"HSE06": 2.38, "DD-r²SCAN": 3.14, "HISS": 2.81, "r²SCAN": 1.56}, "its_width_at_0_K_eV": {"HSE06": 1.04, "DD-r²SCAN": 1.09, "HISS": 1.09, "r²SCAN": 0.99}, "absorbed_light_that_frees_the_carrier_eV": {"HSE06": 6.61, "DD-r²SCAN": 7.68, "HISS": 7.28, "r²SCAN": 5.69}, "direct_multiphonon_cross_section_at_300_K_cm²": {"HSE06": "under 1e-24", "DD-r²SCAN": "under 1e-24", "HISS": "under 1e-24", "r²SCAN": 7.8e-23}, "in_HSE06": {"coupling_eV_per_u½Å": 0.0077, "coupling_taken_at": "C_Al–H_i(+1)", "Sommerfeld_factor_at_300_K": 0.0013}}, "agreement_between_methods": {"the_level_lies": {"in the gap's upper half": "HSE06, DD-r²SCAN, HISS and r²SCAN"}, "the_electron's_capture_is": {"inverted": "HSE06, DD-r²SCAN, HISS and r²SCAN"}, "the_hole's_capture_is": {"inverted": "HSE06, DD-r²SCAN, HISS and r²SCAN"}, "range_of_λ_among_the_hybrids_as_percent_of_its_mean": 7}, "atoms_in_HSE06": {"orbital_that_takes_the_carrier": "By Löwdin's projections at x = 0.5 and one k-point, which can make like atoms differ, it has 58% on C1 (mostly p), 11% on O2 (mostly p), 11% on O3 (mostly p) and 11% on O4 (mostly p), and 0% on the half of the atoms that is furthest from the defect.", "bonds_and_near_distances_that_change_most_Å_from_+2_to_+1": ["Al7–O3 2.002 → 1.899", "Al6–O2 2.000 → 1.898", "Al8–O4 2.001 → 1.900", "O2–Al4 1.996 → 1.901", "O3–Al5 1.992 → 1.899", "Al3–O4 1.983 → 1.892"], "columns": "atom | place at x = 0, in Å from the defect's middle | move to x = 1, in Å | moments at x = 0 and 1, in μB | Bader charges likewise", "nearest_atoms": ["Al1 | -0.02 0.18 4.58 | 0.00 0.00 -0.04 | 0.00 0.00 | 2.58 2.58", "C1 | -0.02 0.18 1.56 | 0.00 0.00 -0.26 | 0.00 0.54 | 2.41 1.70", "Al2 | -0.01 0.20 -1.70 | 0.00 0.00 0.04 | 0.00 0.02 | 2.58 2.58", "H1 | 0.09 -1.11 -4.02 | 0.00 0.01 0.00 | 0.00 0.00 | 0.65 0.65", "O1 | 0.66 -1.18 -4.85 | 0.00 0.00 0.00 | 0.00 0.00 | -1.57 -1.57", "O2 | 1.26 0.18 1.57 | 0.06 0.03 0.03 | 0.00 0.10 | -1.41 -1.45", "O3 | -0.66 1.29 1.56 | -0.05 0.03 0.04 | 0.00 0.10 | -1.41 -1.45", "O5 | -0.88 -1.19 -2.71 | 0.00 0.00 0.00 | 0.00 0.00 | -1.70 -1.70", "O6 | 0.89 -1.22 3.82 | 0.01 -0.01 0.02 | 0.00 0.00 | -1.72 -1.73", "O7 | 0.74 1.67 3.82 | 0.00 0.01 0.01 | 0.00 0.00 | -1.72 -1.72", "O8 | -1.68 0.09 3.83 | -0.01 0.00 0.02 | 0.00 0.00 | -1.72 -1.72", "O9 | -0.73 1.67 -2.64 | 0.00 0.00 0.00 | 0.00 0.00 | -1.72 -1.72", "O10 | 1.64 0.06 -2.64 | 0.00 0.00 0.00 | 0.00 0.00 | -1.72 -1.72", "Al3 | 0.03 -2.54 0.65 | -0.03 0.05 0.03 | 0.00 0.01 | 2.59 2.59", "Al4 | 2.32 1.59 0.64 | -0.03 -0.04 0.03 | 0.00 0.01 | 2.59 2.59", "Al5 | -2.41 1.51 0.64 | 0.05 0.00 0.03 | 0.00 0.01 | 2.59 2.59", "Al6 | 2.33 -1.23 2.51 | -0.05 0.06 -0.03 | 0.00 0.01 | 2.59 2.59", "Al7 | 0.03 2.93 2.50 | -0.03 -0.07 -0.03 | 0.00 0.01 | 2.59 2.59", "Al8 | -2.42 -1.15 2.50 | 0.07 0.01 -0.03 | 0.00 0.01 | 2.59 2.59"]}, "curves_in_HSE06": {"columns": "x | Q in u½Å | the cell's energy in eV above its own minimum, of C_Al–H_i(+2) | of C_Al–H_i(+1). Brackets mark a point that the curve leaves out, as one charge's electrons are changing their state there or before it, and a dash one that wasn't obtained.", "points": ["-1.18 | -1.72 | 2.595 | 4.125", "-0.85 | -1.25 | 1.394 | 3.231", "-0.55 | -0.81 | 0.596 | 2.581", "-0.27 | -0.39 | 0.138 | 2.032", "0.00 | 0.00 | 0.000 | 1.500", "0.25 | 0.37 | 0.124 | 0.962", "0.50 | 0.73 | 0.496 | 0.471", "0.75 | 1.10 | 1.108 | 0.125", "1.00 | 1.47 | 1.941 | 0.000", "1.27 | 1.86 | 3.042 | 0.152", "1.53 | 2.25 | 4.296 | 0.599", "1.81 | 2.66 | 5.777 | 1.389", "2.12 | 3.11 | 7.509 | 2.578"]}, "host_crystal": {"primitive_cell_Å": ["-4.7596 0.0000 0.0000", "2.3798 -4.1219 0.0000", "-2.3798 1.3740 4.3321"], "supercell_matrix": [[-2, -3, -1], [0, 2, -1], [3, 0, -1]], "nearest_image_Å": 12.7, "means_over_directions_in_r²SCAN": {"optical_permittivity": 3.1, "static_permittivity": 10.1, "mean_longitudinal_optical_phonon_meV": 108}, "masses_of_one_band_and_valley_in_HSE06": {"electron": {"density_of_states": 0.38, "harmonic_mean": 0.38}, "hole": {"density_of_states": 2.1, "harmonic_mean": 0.9}}}, "notes_on_the_results": {"notes_with_values_in_HSE06_unless_they_name_another_method": ["In C_Al–H_i(+2), C has left its site.", "This C_Al–H_i(+1) lies 0.15 eV above the lowest that was found at that charge, and so is metastable. The level between the two charges' lowest states is at 4.57 eV from the valence band's edge.", "In C_Al–H_i(+1), C has left its site.", "C_Al–H_i(+1) is never the lowest charge (a negative U), by at least 1.12 eV: +2 and 0 are equal at 3.44 eV from the valence band's edge.", "In HSE06, DD-r²SCAN, HISS and r²SCAN the level stops moving along the line before it reaches the conduction band. An excited state, which an extended curve may follow, or other motions could still take it there, so this doesn't show that electrons are captured slowly."]}, "run_times": ["HSE06 relaxation and search for lower electronic states in our DFT code, 4 runs (191 atoms): 18 to 22 s each on one H100.", "HSE06 in our DFT code: both charges' relaxations, the points of both curves, and the searches for lower electronic states (191 atoms): 141 s on one H100.", "HSE06 relaxation of the perfect supercell, and band edges in the primitive cell, in our DFT code (190 atoms): 22 s on one H200.", "HSE06 electron–phonon couplings with the band edges in our DFT code (191 atoms): 122 s on one H100.", "DD-r²SCAN in our DFT code: both charges' relaxations, the points of both curves, and the searches for lower electronic states (191 atoms): 189 s on one H100.", "DD-r²SCAN relaxation of the perfect supercell, and band edges in the primitive cell, in our DFT code (190 atoms): 14 s on one H200.", "HISS in our DFT code: both charges' relaxations, the points of both curves, and the searches for lower electronic states (191 atoms): 229 s on one H100.", "HISS relaxation of the perfect supercell, and band edges in the primitive cell, in our DFT code (190 atoms): 28 s on one H200.", "r²SCAN in our DFT code: both charges' relaxations, the points of both curves, and the searches for lower electronic states (191 atoms): 663 s on 32 vCPUs (AMD EPYC 9755).", "r²SCAN relaxation of the perfect supercell, and band edges in the primitive cell, in our DFT code (190 atoms): 12 s on 32 vCPUs (AMD EPYC)."]}